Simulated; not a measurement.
{"formula": "C7H15ClN2O4", "space_group": "P1", "property": "relaxed structure and formation energy", "method": {"name": "r²SCAN+rVV10", "program": "dft", "known_error": "On molecular and organic crystals with hydrogen in our tests, none with a Hubbard U, it put 14 formation energies 0.1 eV per atom below their measured enthalpies, and made volumes 5% too small, on average. Its competing phases and elements may have used any of our builds. Put on one zero, their energies agreed within 0.13 meV per atom in nine of ten, but about one magnetic run in fifty ended in another state."}, "notes": ["The hull is built from a list of measured and predicted phases of these elements, in the same method. Most of those were relaxed by a learned potential and then loosely by DFT, which in a few left the potential's cell as it was.", "The formation energy leaves out zero-point energy, which matters with so much hydrogen, and in our tests those of compounds rich in N–H bonds lay 0.06 to 0.19 eV per atom below their measured enthalpies.", "The cohesive energy is relative to free atoms, and not to free molecules.", "An organic compound can lie far above the hull and still keep, since its bonds change only over high barriers.", "The groups are judged by their atoms' distances, and leave out bonds to metals.", "A label such as C1 counts that element's sites, in the structure's order.", "The formation energy is relative to graphite, H₂ molecules, O₂ molecules, N₂ molecules and Cl₂ molecules.", "Our list of phases has no other structure of this formula, so none was compared.", "In a crystal of molecules, the gap in r²SCAN+rVV10 was typically 35 to 45% narrower than by G₀W₀ in our tests."], "caution": "Some of these results are doubtful; see the notes after them.", "structure": {"cell": {"a": 6.666, "b": 8.561, "c": 8.5, "alpha": 78.76, "beta": 84.92, "gamma": 81.86}, "sites": [["C", "1a", 0, 0, 0], ["C", "1a", 0.0147, 0.1749, 0.1984], ["C", "1a", 0.0719, 0.687, 0.7652], ["C", "1a", 0.0692, 0.0207, 0.3166], ["C", "1a", 0.195, 0.6404, 0.6171], ["C", "1a", 0.271, 0.3714, 0.8063], ["C", "1a", 0.3514, 0.492, 0.6665], ["C", "1a", 0.6133, 0.0554, 0.1954], ["C", "1a", 0.704, 0.1779, 0.0612], ["C", "1a", 0.7651, 0.9061, 0.245], ["C", "1a", 0.8973, 0.5229, 0.5536], ["C", "1a", 0.8965, 0.8588, 0.1014], ["C", "1a", 0.9566, 0.3675, 0.6688], ["C", "1a", 0.968, 0.5483, 0.8683], ["H", "1a", 0.0687, 0.2852, 0.6136], ["H", "1a", 0.13, 0.0468, 0.4223], ["H", "1a", 0.155, 0.2296, 0.1658], ["H", "1a", 0.1773, 0.7254, 0.8367], ["H", "1a", 0.1649, 0.977, 0.0042], ["H", "1a", 0.147, 0.5764, 0.4055], ["H", "1a", 0.1859, 0.9407, 0.2636], ["H", "1a", 0.2797, 0.7392, 0.5612], ["H", "1a", 0.3152, 0.3917, 0.9205], ["H", "1a", 0.3226, 0.2476, 0.7949], ["H", "1a", 0.4017, 0.4358, 0.5624], ["H", "1a", 0.4833, 0.5335, 0.705], ["H", "1a", 0.4842, 0.0151, 0.1515], ["H", "1a", 0.5571, 0.1093, 0.3001], ["H", "1a", 0.6522, 0.3002, 0.0782], ["H", "1a", 0.6577, 0.1642, 0.9452], ["H", "1a", 0.6824, 0.807, 0.3027], ["H", "1a", 0.7753, 0.5959, 0.6104], ["H", "1a", 0.8034, 0.5678, 0.8635], ["H", "1a", 0.7945, 0.8182, 0.0285], ["H", "1a", 0.8217, 0.3073, 0.7072], ["H", "1a", 0.834, 0.494, 0.4503], ["H", "1a", 0.8057, 0.9794, 0.4579], ["H", "1a", 0.9077, 0.2604, 0.254], ["H", "1a", 0.9571, 0.7893, 0.7291], ["H", "1a", 0.9587, 0.807, 0.4274], ["H", "1a", 0.9667, 0.0147, 0.8739], ["H", "1a", 1.0016, 0.5319, 0.9943], ["H", "1a", 0.9976, 0.2956, 0.9143], ["H", "1a", 1.0101, 0.757, 0.1418], ["O", "1a", 0.3215, 0.4537, 0.2333], ["O", "1a", 0.3117, 0.0416, 0.635], ["O", "1a", 0.3843, 0.7207, 0.223], ["O", "1a", 0.4701, 0.5971, -0.0049], ["O", "1a", 0.5119, 0.9588, 0.8596], ["O", "1a", 0.5819, 0.8296, 0.634], ["O", "1a", 0.6601, 0.5133, 0.2258], ["O", "1a", 0.6541, 0.0953, 0.6146], ["N", "1a", 0.0447, 0.3916, 0.8179], ["N", "1a", 0.0601, 0.6214, 0.4949], ["N", "1a", 0.8961, 0.9281, 0.3727], ["N", "1a", 0.9275, 0.1549, 0.0504], ["Cl", "1a", 0.4597, 0.5716, 0.1686], ["Cl", "1a", 0.5135, 0.9804, 0.6872]], "relaxed_in": "r²SCAN+rVV10", "before_relaxation": {"source": "a measured one from the Crystallography Open Database", "space_group": "P1", "cell": {"a": 6.733, "b": 8.652, "c": 8.876, "alpha": 77.84, "beta": 88.7, "gamma": 81.93}, "sites": [["C", "1a", 0, 0, 0], ["C", "1a", 0.0082, 0.1753, 0.1886], ["C", "1a", 0.0515, 0.6849, 0.7641], ["C", "1a", 0.06, 0.0226, 0.3071], ["C", "1a", 0.1794, 0.6446, 0.6344], ["C", "1a", 0.2439, 0.3761, 0.8158], ["C", "1a", 0.3288, 0.498, 0.6909], ["C", "1a", 0.6119, 0.0578, 0.1672], ["C", "1a", 0.697, 0.1806, 0.0424], ["C", "1a", 0.7687, 0.9107, 0.2271], ["C", "1a", 0.8831, 0.5306, 0.5484], ["C", "1a", 0.8975, 0.8591, 0.0934], ["C", "1a", 0.9373, 0.3757, 0.6659], ["C", "1a", 0.9532, 0.5482, 0.8562], ["H", "1a", 0.0335, 0.3047, 0.6204], ["H", "1a", 0.1119, 0.0492, 0.3982], ["H", "1a", 0.129, 0.2249, 0.1655], ["H", "1a", 0.1334, 0.7227, 0.8334], ["H", "1a", 0.1435, 0.9769, 0.0189], ["H", "1a", 0.1644, 0.5888, 0.4351], ["H", "1a", 0.1673, 0.9563, 0.2665], ["H", "1a", 0.2545, 0.7339, 0.5958], ["H", "1a", 0.2897, 0.3859, 0.9158], ["H", "1a", 0.2945, 0.2695, 0.8017], ["H", "1a", 0.371, 0.4488, 0.6046], ["H", "1a", 0.4462, 0.5295, 0.7311], ["H", "1a", 0.4973, 0.0236, 0.1258], ["H", "1a", 0.5657, 0.1073, 0.2525], ["H", "1a", 0.6476, 0.2868, 0.0582], ["H", "1a", 0.649, 0.1724, 0.9426], ["H", "1a", 0.6935, 0.8225, 0.2701], ["H", "1a", 0.7767, 0.5967, 0.5902], ["H", "1a", 0.8091, 0.572, 0.8405], ["H", "1a", 0.8125, 0.8229, 0.0249], ["H", "1a", 0.8177, 0.3245, 0.6898], ["H", "1a", 0.8311, 0.506, 0.4565], ["H", "1a", 0.8324, 0.9858, 0.4171], ["H", "1a", 0.9134, 0.2473, 0.234], ["H", "1a", 0.9473, 0.7719, 0.7225], ["H", "1a", 0.9714, 0.8188, 0.4151], ["H", "1a", 0.9775, 0.0083, 0.8909], ["H", "1a", 0.9802, 0.5383, 0.9649], ["H", "1a", 0.9874, 0.3148, 0.8861], ["H", "1a", 0.9996, 0.7707, 0.1355], ["O", "1a", 0.2757, 0.4658, 0.2253], ["O", "1a", 0.336, 0.0796, 0.5979], ["O", "1a", 0.3874, 0.6926, 0.2685], ["O", "1a", 0.4257, 0.6164, 0.0414], ["O", "1a", 0.4974, 0.9724, 0.8132], ["O", "1a", 0.5497, 0.8712, 0.5831], ["O", "1a", 0.6391, 0.4898, 0.2294], ["O", "1a", 0.6443, 0.0973, 0.6028], ["N", "1a", 0.0241, 0.3976, 0.813], ["N", "1a", 0.0537, 0.6243, 0.5036], ["N", "1a", 0.8996, 0.9292, 0.354], ["N", "1a", 0.922, 0.159, 0.0418], ["Cl", "1a", 0.4364, 0.5562, 0.2014], ["Cl", "1a", 0.5092, 0.9963, 0.657]]}}, "values": {"formation_energy_eV_per_atom": -0.183, "energy_above_hull_meV_per_atom": 457, "cohesive_energy_eV_per_atom": 4.02, "band_gap_eV": 5.22, "gap_is_direct": false, "least_direct_gap_eV": 5.33, "density_g_per_cm3": 1.6, "volume_Å3_per_atom": 8.11, "magnetic_order": "none", "covalent_groups_of_non_metals_per_formula_unit": {"C7H15N2": 1, "ClO4": 1}, "dimensions_of_bonding": 0, "is_polar": true, "nearest_neighbours_Å": {"H–N": 1.02, "C–H": 1.09, "O–Cl": 1.44, "C–N": 1.46}, "neighbours": {"C1, C2, C4, C6, C9, C11, C13 and C14": "2 H at 1.09 to 1.10 Å (106 to 109° apart), 1 N at 1.46 to 1.50 Å and 1 C at 1.52 to 1.55 Å (N–C–C 111 to 116°)", "C3, C7, C8 and C12": "2 H at 1.09 Å (107 to 108° apart) and 2 C at 1.52 to 1.55 Å (C–C–C 112 to 113°)", "C5 and C10": "1 H at 1.09 Å, 1 N at 1.48 to 1.51 Å and 2 C at 1.52 to 1.54 Å", "H1, H2, H3, H4, H5, H7, H8, H9, H10, H11, H12, H13, H14, H15, H16, H17, H18, H19, H20, H21, H22, H24, H25, H27, H28 and H30": "1 C at 1.09 to 1.10 Å", "H6": "1 N at 1.02 Å, facing 1 O at 2.13 Å (N–H···O 173°)", "H23": "1 N at 1.03 Å, facing 1 O at 1.94 Å (N–H···O 174°)", "H26 and H29": "1 N at 1.09 to 1.10 Å, facing 1 N at 1.59 to 1.65 Å (N–H···N 175 to 179°)", "O1, O2, O3, O4, O5, O6, O7 and O8": "1 Cl at 1.44 to 1.47 Å", "N1": "1 H at 1.10 Å and 3 C (1 at 1.49 and 2 at 1.50 Å)", "N2": "1 H at 1.02 Å and 2 C at 1.46 and 1.48 Å (C–N–C 116°)", "N3": "2 H at 1.03 and 1.09 Å (109° apart) and 2 C at 1.48 and 1.51 Å (C–N–C 116°)", "N4": "3 C (1 at 1.47 and 2 at 1.48 Å)", "Cl1 and Cl2": "4 O at 1.44 to 1.47 Å"}, "lowest_mixture_of_other_formulas": [{"formula": "H2O", "space_group": "R-3", "share_of_atoms": 0.31, "formation_energy_eV_per_atom": -1.067, "structure_is_from": "the Materials Project"}, {"formula": "NH3·H2O", "space_group": "Pbca", "share_of_atoms": 0.241, "formation_energy_eV_per_atom": -0.675}, {"formula": "C", "share_of_atoms": 0.241}, {"formula": "NH4Cl", "space_group": "P-43m", "share_of_atoms": 0.207, "formation_energy_eV_per_atom": -0.706, "structure_is_from": "the Materials Project"}], "energy_above_that_mixture_meV_per_atom": 457}, "measured": ["Measured at 298 K: a = 6.733 Å, b = 8.652 Å, c = 8.876 Å, α = 77.84°, β = 88.70° and γ = 81.93° (You et al., New Journal of Chemistry, 2022; COD 7061626). The relaxed volume is 6.1% smaller. In the measured cell, the relaxed fractional coordinates put the farthest atom 0.54 Å from its measured place. One Cl atom's 4 nearest O in the measured crystal lie at a mean of 1.36 Å, and in the relaxed one the same atoms lie at a mean of 1.45 Å. Either the calculation or the measurement may be at fault, since published coordinates are often much less sure than the cell.", "Measured: volume 8.63 Å³/atom (293 K, diffraction)."], "notes_on_the_results": {"notes": ["DFT reaches this structure both by itself and after a learned potential has taken the relaxation's first steps. No distortion of lower symmetry was looked for, except any that an order of spins or orbitals brings, so the crystal may be unstable against one.", "The crystal's relaxation moved far from the starting structure.", "Its volume ends 6% smaller than in the measured structure from which it began. The calculation leaves out thermal and zero-point expansion.", "The strongest bonds, judged by their lengths, form separate C₇H₁₅N₂ and ClO₄ groups, and the shortest contact between those is H–N at 1.59 Å. That joins two of one kind of part, and not parts of different kinds. Between atoms other than H it is N–N at 2.69 Å.", "No moments survive from a start with parallel spins.", "The band gap is indirect, from the zone-boundary point k = (0.5, 0, 0) to Γ. The least direct gap lies at Γ. Here k is in the reciprocal axes of the conventional cell."]}, "run_times": {"relaxation_and_ground_state": ["The learned potential PET-MAD, first guess at the structure, which DFT may not use (58 atoms): 59 s on 4 vCPUs (AMD EPYC).", "r²SCAN+rVV10 single point, 2 runs (58 atoms, 24 k-points, spin-polarised): 17 to 21 s each on 16 vCPUs (AMD EPYC).", "r²SCAN+rVV10 relaxation, 4 runs (58 atoms): from 21 s (12 k-points, 9 steps) to 37 s (24 k-points, 11 steps) on 16 vCPUs (AMD EPYC), summing to 1.9 min.", "r²SCAN+rVV10 single point with band energies, 3 runs (58 atoms, 24 k-points): from 14 s (bands at 15 k-points) to 34 s (bands at 85 k-points) on 16 vCPUs (AMD EPYC), summing to 65 s.", "Together these used 62 vCPU-minutes."]}}